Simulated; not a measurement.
{"formula": "MgGe4V8O16F8", "space_group": "P1", "property": "band gap", "method": {"name": "HSE06, without phonons or spin–orbit coupling", "program": "dft", "known_error": "In our tests on seven magnetic oxides of Ti or V, HSE06's gap was 0.9 to 2.2 eV wider than the measured one."}, "notes": ["Whether the gap is direct is judged in the zone of the magnetic cell, which is twice as large as the crystal's primitive cell and folds its bands.", "HSE06 can hold up moments and open a false gap in a compound that is really a metal, as many with one d electron or a mixed valence are.", "The remaining notes are on the crystal's structure and ground state.", "r²SCAN+U can choose the wrong magnetic order, or give one to a crystal that really has none."], "structure": {"cell": {"a": 5.035, "b": 8.959, "c": 9.518, "alpha": 89.77, "beta": 89.91, "gamma": 91.32}, "sites": [["Mg", "1a", 0.0084, 0.006, -0.0015], ["Ge", "1a", 0.0108, 0.3113, 0.1655], ["Ge", "1a", 0.2364, 0.7726, 0.0383], ["Ge", "1a", 0.5078, 0.7971, 0.5402], ["Ge", "1a", 0.7146, 0.2993, 0.6501], ["V", "1a", 0.0223, 0.9603, 0.7076], ["V", "1a", 0.0206, 0.6319, 0.732], ["V", "1a", 0.1999, 0.1368, 0.4653], ["V", "1a", 0.2087, 0.4675, 0.4692], ["V", "1a", 0.5147, 0.1464, 0.9661], ["V", "1a", 0.5224, 0.4558, 0.9656], ["V", "1a", 0.6883, 0.9635, 0.2368], ["V", "1a", 0.7238, 0.6374, 0.2325], ["O", "1a", 0.0552, 0.3041, 0.3468], ["O", "1a", 0.1572, 0.8022, 0.858], ["O", "1a", 0.312, 0.3005, 0.0738], ["O", "1a", 0.3187, 0.6419, 0.5988], ["O", "1a", 0.33, 0.9582, 0.5886], ["O", "1a", 0.3749, 0.9539, 0.0785], ["O", "1a", 0.4032, 0.2995, 0.5641], ["O", "1a", 0.4113, 0.6232, 0.0923], ["O", "1a", 0.5575, 0.7913, 0.3592], ["O", "1a", 0.6651, 0.3019, 0.833], ["O", "1a", 0.8177, 0.7979, 0.6308], ["O", "1a", 0.8298, 0.4657, 0.113], ["O", "1a", 0.8285, 0.1476, 0.1107], ["O", "1a", 0.8976, 0.1409, 0.5998], ["O", "1a", 0.9087, 0.458, 0.6028], ["O", "1a", 0.9146, 0.8042, 0.1147], ["F", "1a", 0.0105, 0.9867, 0.3593], ["F", "1a", 0.0427, 0.6179, 0.3548], ["F", "1a", 0.1868, 0.1093, 0.8418], ["F", "1a", 0.1975, 0.4879, 0.8461], ["F", "1a", 0.4926, 0.1167, 0.3397], ["F", "1a", 0.5255, 0.492, 0.3523], ["F", "1a", 0.7113, 0.6109, 0.8514], ["F", "1a", 0.7331, 0.9916, 0.8557]], "relaxed_in": "r²SCAN+U (U = 1 eV on V)", "starting_structure": "a calculated one from the Materials Project"}, "values": {"band_gap_eV": 1.61, "gap_type": "direct", "least_direct_gap_eV": 1.61, "sizes_of_the_largest_moments_within_atomic_spheres_μB": {"V": 2.01}}, "ground_state": {"method": "r²SCAN+U", "program": "dft", "energy_above_hull_meV_per_atom": 95, "band_gap_eV": 0.57, "magnetic_order": "antiferromagnetic"}, "run_times": {"this_property": ["HSE06 single point with band energies (74 atoms, 6 k-points, bands at 2 k-points, spin-polarised): 5.2 min on 32 vCPUs (Intel Xeon)."]}}